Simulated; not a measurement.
{"formula": "AgPd3Cl8", "space_group": "C2/m", "property": "effective masses", "method": {"name": "r²SCAN+rVV10 without spin–orbit coupling or phonons, as the bare bands' conductivity masses, averaged over each edge's carriers at 300 K", "program": "The DFT code and BoltzTraP2 26.3.1", "known_error": "We have no test on magnets, whose masses depend strongly on the functional."}, "notes": ["A carrier's mass is the harmonic mean over directions.", "The distance to the next band is the least at one k-point, among the states within 0.1 eV of the edge.", "The moments are held in their order, which a real crystal may have lost at 300 K. Another order, even of nearly the same energy, can halve or double a heavy mass.", "Values are capped at 50 mₑ. A heavier mass is only rough, and the interpolation's noise can make it far too light.", "The remaining notes are on the crystal's structure and ground state.", "Without a U, the gap in r²SCAN+rVV10 of a compound with moments on an open d shell can be several times too narrow.", "r²SCAN+rVV10 can choose the wrong magnetic order, or give one to a crystal that really has none."], "caution": "Some of these results are doubtful; see the notes after them.", "values": {"electron_mass_mₑ": 2.6, "electron_masses_by_direction_mₑ": {"along b": 0.94, "along c": 10, "normal to the bc plane": "over 50"}, "electron_density_of_states_mass_mₑ": 9.5, "effective_density_of_conduction_states_at_300_K_per_cm3": 7.3e+20, "distance_to_the_next_conduction_band_of_its_spin_eV": 0.75, "hole_mass_mₑ": 2.0, "hole_masses_by_direction_mₑ": {"normal to the bc plane": 1.2, "along b": 2.4, "along c": 3.3}, "hole_density_of_states_mass_mₑ": 2.0, "effective_density_of_valence_states_at_300_K_per_cm3": 7.1e+19, "distance_to_the_next_valence_band_of_its_spin_eV": 0.11}, "structure": {"cell": {"a": 13.595, "b": 6.821, "c": 6.635, "beta": 114.78}, "sites": [["Ag", "2a", 0, 0, 0], ["Pd", "2b", 0, 0.5, 0], ["Pd", "4e", 0.25, 0.25, 0], ["Cl", "4i", 0.2671, 0, 0.2499], ["Cl", "4i", 0.2062, 0, 0.739], ["Cl", "8j", -0.0349, 0.2643, 0.7301]], "relaxed_in": "r²SCAN+rVV10", "starting_structure": "a calculated one from the Alexandria database"}, "ground_state": {"method": "r²SCAN+rVV10", "program": "dft", "energy_above_hull_meV_per_atom": 56, "magnetic_order": "antiferromagnetic"}, "notes_on_the_results": {"notes": ["Electrons: 0.94 mₑ along b, 10.5 along c and 310 normal to the bc plane, with a harmonic mean of 2.59. Their density-of-states mass, with all bands and valleys, is 9.46 mₑ. At the edge's own wavevector, the next band of its spin lies 1.11 eV higher. Among the states within 0.1 eV of the edge, that vertical distance falls to about 0.75 eV.", "The gap of these bands, 0.20 eV, is well under HSE06's, 1.41, so their edges may be other states than the real ones, or have other shapes.", "The magnetic cell is twice as large as the crystal's primitive cell. That folds the bands, so the next band can be the same one, brought from another wavevector.", "The remaining notes are on the crystal's structure and ground state.", "The crystal's relaxation moved far from the starting structure."]}, "run_times": {"this_property": ["r²SCAN+rVV10 single point with band energies, 6 runs (24 atoms, 72 k-points, spin-polarised): from 59 s (bands at 1 k-point) to 2.6 min (bands at 320 k-points) on 16 vCPUs (Intel Xeon), summing to 11 min.", "BoltzTraP2, band interpolation and Boltzmann transport (24 atoms, 18 bands, 598 irreducible k-points): 10 s on 4 vCPUs (AMD EPYC).", "Together these used 2.8 vCPU-hours."]}}